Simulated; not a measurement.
{"formula": "Na2IrO3", "space_group": "C2/m", "property": "the optical frequencies, with the atoms that move in each", "method": {"name": "lattice dynamics at Γ, starting from the crystal as relaxed in vdW-DF-cx", "program": "VASP 6.6.1", "run_in": "vdW-DF-cx", "as_run": ["VASP calculated the vibrations at Γ from displacements in vdW-DF-cx, for the relaxed crystal, in its magnetic order."], "in_general": "The harmonic frequencies at the zone centre of the primitive cell are calculated in the ground state's own method and magnetic order, for a metal or an insulator. They leave out the longitudinal shift, anharmonicity and the rest of the zone, so they can't show that a crystal is stable. Against 15 or more crystals' measurements, r²SCAN's and HSE06's highest frequency was typically 2 or 3% off, more if soft. Our DFT code gives the force constants, or VASP the forces on displaced atoms, from which our own scripts take them. The scripts impose the crystal's symmetry and the acoustic sum rule, and find the modes.", "caveats": ["The ground state's runs didn't search the filling of the open d or f shell, so a state of lower energy, perhaps with a gap, may have been missed."]}, "notes": ["VASP calculated the vibrations at Γ from displacements in vdW-DF-cx, for the relaxed crystal, in its magnetic order."], "structure": {"cell": {"a": 5.489, "b": 9.479, "c": 5.584, "beta": 109.47}, "sites": [["Na", "2a", 0, 0, 0], ["Na", "2d", 0, 0.5, 0.5], ["Na", "4g", 0, 0.3403, 0], ["Ir", "4h", 0, 0.1669, 0.5], ["O", "4i", 0.2027, 0, 0.7061], ["O", "8j", 0.2463, 0.1846, 0.296]], "relaxed_in": "vdW-DF-cx", "starting_structure": "a calculated one from the Materials Project"}, "values": {"lowest_optical_vibration_at_Γ_in_cm⁻¹": 123, "highest_vibration_at_Γ_without_the_longitudinal_shift_in_cm⁻¹": 538}, "notes_on_the_results": {"notes": ["Optical vibrations at Γ in cm⁻¹, each with the element that has the largest share of its kinetic energy: 123 (87% Na), 150 (75% Na), 151 (87% Na), 154 (85% Ir), 174 (90% Na), 191 (89% Ir), 193 (71% Ir), 197 (87% Na), 208 (86% Na), 222 (69% Na), 229 (62% Na), 244 (87% Na), 263 (87% Na), 264 (96% Na), 279 (91% Na), 360 (96% O), 363 (85% O), 369 (70% O), 389 (93% O), 391 (94% O), 392 (97% O), 406 (78% O), 419 (69% O), 426 (94% O), 430 (94% O), 449 (93% O), 470 (99% O), 471 (99% O), 476 (100% O), 479 (81% O), 507 (91% O), 508 (91% O), 538 (100% O).", "Each element's frequency in cm⁻¹, if one of its atoms moved in every primitive cell, all in step, with the other atoms held, as a root mean square over sites and directions: Na 233, Ir 204 and O 423. The root mean square of all the frequencies at Γ, with the three acoustic ones as zero, is 338 cm⁻¹."]}, "run_times": {"this_calculation": ["VASP, vdW-DF-cx forces in one displaced cell for Γ phonons, 22 runs (12 atoms, 9×9×9 k-mesh, spin-polarised): 10 to 54 min each on 16 vCPUs, summing to 9.7 h."]}}